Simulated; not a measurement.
{"formula": "GeAs4Te7", "space_group": "P-3m1", "property": "phonon spectrum", "method": {"name": "harmonic phonons by finite displacements in r²SCAN+rVV10", "program": "Our DFT code for the forces and phonopy 4.13 for the interpolation, with our own scripts for the force constants and sums", "known_error": "In our tests of r²SCAN, 11 of 136 crystals with a measured structure had an imaginary mode, and in 7 crystals whose lowest mode was at 20i to 73i cm⁻¹, VASP's lay within 9 cm⁻¹ of it."}, "notes": ["The force constants are from frozen waves at 4 distinct wavevectors, on a superlattice that is at least 8 Å across. One 10.5 Å across wasn't run, since it might have passed our limits on one calculation's memory, time or number of runs.", "The LO–TO splitting is from Born charges and ε∞ found by perturbation theory in our DFT code with r²SCAN.", "The zone's boundary is listed only where a wave doubles the cell.", "The dispersion's lines are in the reciprocal axes of the conventional cell, and run from Γ up to the wave that doubles the primitive cell. A point with * is interpolated, which is least sure for the lowest branches, and can make a real mode imaginary. At ζ = 0 the longitudinal modes have their shift for that direction. On a superlattice under 10 Å across, a low mode with * can be off by half or more, as one was in our test of HfVGe.", "A negative frequency is an imaginary one.", "The values leave out spin–orbit coupling.", "The remaining notes are on the crystal's structure and ground state.", "The ground state's two gaps alone don't show whether spin–orbit coupling has inverted the bands.", "With spin–orbit coupling a gap in r²SCAN+rVV10 is usually too narrow, unless the bands are inverted, so it needn't be nearer the real one than the gap without."], "caution": "Some of these results are doubtful; see the notes after them.", "structure": {"cell": {"a": 4.076, "c": 23.176}, "sites": [["Ge", "1a", 0, 0, 0], ["As", "2d", "1/3", "2/3", 0.1556], ["As", "2d", "1/3", "2/3", 0.421], ["Te", "1b", 0, 0, 0.5], ["Te", "2c", 0, 0, 0.223], ["Te", "2d", "1/3", "2/3", 0.6472], ["Te", "2d", "1/3", "2/3", 0.9247]], "relaxed_in": "r²SCAN+rVV10", "starting_structure": "a calculated one from the Materials Project"}, "values": {"has_imaginary_modes": true, "most_imaginary_frequency_cm-1": -57, "most_imaginary_at": "Γ", "highest_frequency_cm-1": 203, "optical_frequencies_at_gamma_cm-1": [-57, -57, 10, 10, 24, 36, 36, 54, 54, 54, 67, 67, 75, 76, 76, 95, 109, 109, 110, 110, 114, 114, 120, 124, 129, 129, 130, 130, 146, 183, 194, 200, 203], "frequencies_at_zone_boundary_cm-1": {"A": [-40, -40, 7, 7, 16, 17, 17, 18, 36, 36, 52, 52, 54, 54, 55, 74, 76, 76, 98, 109, 109, 110, 110, 116, 116, 124, 124, 128, 128, 130, 130, 160, 186, 194, 200, 203], "M": [-26, -21, 25, 41, 60, 67, 67, 74, 74, 75, 75, 77, 83, 83, 85, 85, 88, 92, 93, 96, 103, 107, 108, 110, 110, 114, 115, 118, 120, 122, 123, 127, 143, 171, 181, 187], "L": [-25, -22, 29, 36, 60, 65, 69, 71, 72, 76, 78, 78, 83, 84, 85, 87, 89, 91, 93, 97, 102, 108, 108, 110, 110, 113, 114, 118, 120, 122, 123, 127, 142, 171, 181, 187]}, "dispersion_cm-1": {"(ζ, 0, 0)": {"ζ = 0": [-57, 0, 0, 0, 7, 10, 24, 36, 36, 54, 54, 54, 65, 67, 75, 76, 76, 95, 109, 109, 110, 110, 114, 114, 120, 124, 128, 129, 130, 130, 146, 148, 183, 194, 200, 203], "ζ = 1/4*": [38, 46, 51, 53, 53, 57, 60, 61, 67, 73, 74, 77, 78, 81, 87, 88, 92, 98, 101, 103, 105, 106, 107, 107, 108, 110, 115, 134, 142, 146, 151, 155, 161, 169, 173, 178], "ζ = 1/2": [-26, -21, 25, 41, 60, 67, 67, 74, 74, 75, 75, 77, 83, 83, 85, 85, 88, 92, 93, 96, 103, 107, 108, 110, 110, 114, 115, 118, 120, 122, 123, 127, 143, 171, 181, 187]}, "(ζ, ζ, 0)": {"ζ = 0": [-57, 0, 0, 0, 7, 10, 24, 36, 36, 54, 54, 54, 65, 67, 75, 76, 76, 95, 109, 109, 110, 110, 114, 114, 120, 124, 128, 129, 130, 130, 146, 148, 183, 194, 200, 203], "ζ = 1/3*": [55, 55, 57, 57, 70, 70, 74, 77, 77, 91, 91, 92, 92, 94, 94, 97, 97, 101, 102, 102, 103, 103, 103, 107, 107, 107, 118, 120, 120, 127, 127, 129, 132, 135, 135, 135], "ζ = 1/2": [-26, -21, 25, 41, 60, 67, 67, 74, 74, 75, 75, 77, 83, 83, 85, 85, 88, 92, 93, 96, 103, 107, 108, 110, 110, 114, 115, 118, 120, 122, 123, 127, 143, 171, 181, 187]}, "(0, 0, ζ)": {"ζ = 0": [-57, -57, 0, 0, 0, 10, 10, 24, 36, 36, 54, 54, 54, 67, 67, 75, 76, 76, 97, 109, 109, 110, 110, 114, 114, 124, 124, 129, 129, 130, 130, 160, 187, 195, 200, 203], "ζ = 1/4*": [-50, -50, 7, 7, 9, 11, 11, 22, 36, 36, 54, 54, 55, 62, 62, 75, 76, 76, 97, 109, 109, 110, 110, 115, 115, 124, 124, 129, 129, 130, 130, 160, 186, 194, 200, 203], "ζ = 1/2": [-40, -40, 7, 7, 16, 17, 17, 18, 36, 36, 52, 52, 54, 54, 55, 74, 76, 76, 98, 109, 109, 110, 110, 116, 116, 124, 124, 128, 128, 130, 130, 160, 186, 194, 200, 203]}}, "density_of_states": {"bin_width_cm-1": 20, "percent_of_modes": [1, 3, 11, 16, 21, 24, 9, 6, 6, 1, 0], "percent_imaginary": 0.5}, "mean_frequency_cm-1": null, "zero_point_energy_meV_per_atom": null, "vibrational_entropy_J_per_K_mol_atoms": null, "isochoric_heat_capacity_J_per_K_mol_atoms": null}, "ground_state": {"method": "r²SCAN+rVV10", "program": "our DFT code", "energy_above_hull_meV_per_atom": 21, "magnetic_order": "none"}, "notes_on_the_results": {"notes": ["There are imaginary modes at 4 of the 4 wavevectors that were calculated. The lowest calculated mode is 57i cm⁻¹ at Γ. It has 55% of its kinetic energy on As, 29% on Te and 16% on Ge, and moves the atoms mostly perpendicular to c. As moves furthest. So the crystal would distort at 0 K, unless zero-point motion prevents it. Heat can make such a structure stable, which harmonic phonons can't show.", "The optical frequencies at Γ are without the shift of the longitudinal modes, which takes none above the highest.", "The sums over the modes don't count as values, since they need every mode to be real. With every imaginary mode, which is 0.5% of all, taken as a real one of the same size, the sums over the zone give a mean frequency of 98 cm⁻¹, a zero-point energy of 18.3 meV per atom, and at 298 K an entropy of 45.9 and a heat capacity of 24.4 J/(K·mol of atoms).", "The remaining notes are on the crystal's structure and ground state.", "In r²SCAN+rVV10, a gap as narrow as this crystal's is often half the real one, or less."]}, "run_times": {"this_property": ["Our DFT code, r²SCAN+rVV10 single point (12 atoms, 200 k-points): 17 s on 4 vCPUs (AMD EPYC).", "Our DFT code, r²SCAN+rVV10 single point, 47 runs: from 14 s (12 atoms, 200 k-points) to 97 s (24 atoms, 100 k-points) on 16 vCPUs, summing to 35 min.", "Our DFT code, r²SCAN DFPT permittivity and Born charges with their ground state (12 atoms, 144 k-points, 972-point k-mesh for the density and further k-points of its own for the field's response): 2.5 min on 16 vCPUs (AMD EPYC).", "phonopy, phonon spectrum and thermal properties from given force constants (12 atoms): 3 s on 4 vCPUs (AMD EPYC).", "phonopy, phonon density of states from given force constants (12 atoms): 2 s on 4 vCPUs (AMD EPYC).", "phonopy, phonon dispersion from given force constants (12 atoms): 1 s on 4 vCPUs (AMD EPYC).", "Together these used 10 vCPU-hours."]}}